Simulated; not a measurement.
{"formula": "TiVIr2", "space_group": "P4/mmm", "property": "optical response and colour of a metal", "method": {"name": "r²SCAN", "program": "dft", "known_error": "In our tests on 21 metals, its reflectance near 633 nm missed the measured one by 4 percentage points in the median, but by 19 to 28 in copper, TiN and AuAl₂, and in an earlier test by 38 in VN."}, "notes": ["The spectrum is that of independent particles, without local fields or spin–orbit coupling. The free electrons' damping isn't calculated, but taken as 0.1 eV. The transitions between bands are smeared by 0.1 eV, and their lifetimes, which would smooth peaks and dips, are left out.", "A reflectance is a flat surface's at normal incidence, and the colour is that of its mirror reflection in daylight. They and ε are means over polarisations. The film is free-standing and has that mean ε, and the sunlight is AM1.5G. The sphere is far smaller than the wavelength, and a value for a range is a mean over photon energy. The dip is the lowest clear local minimum from 390 to 750 nm, and its place is only rough.", "These are the figures of the magnetic order that is given, and can change much with that order. The plasma energy and colour can be far off if the moments are false.", "The lowest plasmon is taken as the first energy at which ε₁ rises through zero with an ε₂ under 2, or under 5 if that zero is sharp. The strongest peak of energy loss can lie far higher. Over 8 eV ε₁ often grazes zero, so the plasmon can be many eV wide, and another zero could have counted. Its energy hasn't been tested against measurement.", "The remaining notes are on the crystal's structure and ground state.", "r²SCAN can give a metal moments that are too large, or that the real one lacks, and can choose the wrong order."], "structure": {"cell": {"a": 4.022, "c": 3.556}, "sites": [["Ti", "1a", 0, 0, 0], ["V", "1c", 0.5, 0.5, 0], ["Ir", "2e", 0, 0.5, 0.5]], "relaxed_in": "r²SCAN", "starting_structure": "a calculated one from the Alexandria database"}, "values": {"unscreened_plasma_energy_of_free_electrons_eV": 4.82, "polarisation_of_plasmon_and_onset": "along c", "lowest_plasmon_eV": 12.9, "interband_onset_eV": null, "reflectance_percent": {"450 nm": 59, "550 nm": 59, "633 nm": 55, "650 nm": 54}, "permittivity_at_633_nm": {"ε1": 15, "ε2": 29}, "dip_in_reflectance": {"wavelength_nm": 740, "reflectance_percent": 52}, "interband_ε2": {"0.5 eV": 75, "0.75 eV": 38, "1 eV": 28, "1.25 eV": 24, "1.5 eV": 27, "2 eV": 30, "3 eV": 28, "5 eV": 13}, "colour_CIELAB": {"L*": 81, "a*": -1, "b*": -1, "C*": 2}, "sunlight_absorbed_by_an_opaque_piece_percent": 40, "daylight_through_a_10_nm_film_percent": 12, "width_of_hyperbolic_range_eV": null, "absorption_of_a_small_sphere_in_water_um2_per_um3": {"400 to 700 nm": 7.8, "700 to 1350 nm": 4.7}, "mean_interband_ε2_from_800_to_2500_nm": 33}, "ground_state": {"method": "r²SCAN", "program": "dft", "energy_above_hull_meV_per_atom": 51, "magnetic_order": "antiferromagnetic"}, "notes_on_the_results": {"notes": ["The free electrons' plasma energy is 4.82 eV (4.6 across c and 5.3 along c). The plasmon is given for light polarised along c, where the crystal conducts best. That polarisation's ε₁ first rises through zero at 1.37 eV, but with an ε₂ of 14 that is too damped to count as a plasmon. The lowest zero that is sharp, or has little loss, is the plasmon at 12.90 eV.", "Up to 8 eV, the mean ε₂ of the transitions between bands has a local peak of 33 at 2.3 eV. For light polarised along c, the ε₂ of the transitions between bands is already over 1 at 0.3 eV, the lowest energy that is looked at, so no onset is given. A clear window, in which it stays under 1 just above the plasmon, is looked for only where the plasmon lies under 5 eV.", "The absorption of a small sphere of it in water has no strong, clear peak between 0.5 and 5 eV, but rises to 38 μm² per μm³ by 5 eV. The sphere's plasmon needs ε₁ near −3.5 and a small ε₂.", "From 2.73 eV to 3.87 eV, ε₁ is negative for one polarisation and positive for another, and that is the widest of several such stretches. But to count as hyperbolic it has to be larger in size than ε₂ in both, and no such range is 0.05 eV wide. Within that stretch it comes nearest at 2.99 eV, where ε is −5.1 + 31i across c and 4.5 + 23i along c.", "The order of its spins splits polarisations that the structure makes alike, so its contrast between polarisations and any hyperbolic range may owe something to that order, and aren't given as values."]}, "run_times": {"this_property": ["r²SCAN single point with independent-particle optics (8 atoms, 792 k-points, 396-point k-mesh for the optics, 138 bands, k·p interpolation between the k-points, spin-polarised): 1.9 min on 16 vCPUs (Intel Xeon)."]}}